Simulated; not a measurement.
{"formula": "Ba2Zn2I", "space_group": "R-3m", "property": "relaxed structure and formation energy", "method": {"name": "r²SCAN+rVV10", "program": "dft"}, "notes": ["A learned potential took the relaxation's first steps, and DFT finished it. No distortion of lower symmetry was looked for, except any that an order of spins or orbitals brings, so the crystal may be unstable against one.", "The states at the Fermi level are averaged over about 0.1 eV.", "The formation energy is relative to bcc Ba, hcp Zn and solid I₂."], "structure": {"cell": {"a": 4.584, "c": 28.408}, "sites": [["Ba", "6c", 0, 0, 0.4222], ["Zn", "6c", 0, 0, 0.1673], ["I", "3a", 0, 0, 0]], "relaxed_in": "r²SCAN+rVV10", "before_relaxation": {"source": "a calculated one from the Alexandria database", "space_group": "R-3m", "cell": {"a": 4.698, "c": 28.435}, "sites": [["Ba", "6c", 0, 0, 0.4235], ["Zn", "6c", 0, 0, 0.1669], ["I", "3a", 0, 0, 0]]}}, "values": {"formation_energy_eV_per_atom": -0.836, "cohesive_energy_eV_per_atom": 2.69, "band_gap_eV": 0.0, "states_at_fermi_level_per_eV_per_atom": 0.64, "unenhanced_sommerfeld_coefficient_mJ_per_K2_per_mol_of_atoms": 1.52, "density_g_per_cm3": 5.13, "volume_Å3_per_atom": 34.47, "magnetic_order": "antiferromagnetic", "kind_of_order_is_decided_in_this_method": null, "net_moment_μB_per_formula_unit": 0.0, "formation_energy_with_spin_orbit_eV_per_atom": -0.832, "band_gap_with_spin_orbit_eV": 0.0, "states_at_fermi_level_with_spin_orbit_per_eV_per_atom": 0.63, "dimensions_of_bonding": 3, "is_polar": false, "nearest_neighbours_Å": {"Zn–Zn": 2.65, "Ba–Zn": 3.44, "Ba–I": 3.66}, "neighbours": {"Ba": "6 Zn (3 at 3.44 and 3 at 3.46 Å) and 3 I at 3.66 Å", "Zn": "3 Zn at 2.65 Å and 6 Ba (3 at 3.44 and 3 at 3.46 Å)", "I": "6 Ba at 3.66 Å [IBa₆ octahedron, angles 78 to 102°]"}, "energy_above_hull_meV_per_atom": null}, "notes_on_the_results": {"notes": ["The energy above the hull has no value, since the competing phases weren't searched for spins that no one atom holds, which could lower them too. Nor were the elements, so the formation energy may be too low.", "The values with spin–orbit coupling rest on a further run, with no atom moved and the spins started along c. All the others leave it out. The coupling's change in the states at the Fermi level is only rough, above all near a band's edge, since its tetrahedra aren't corrected for the bands' curvature.", "Through its 3 I, Ba shares edges with 3 Ba, and corners with 9 Ba (Ba–I–Ba 78 to 180°). That count leaves out Zn.", "The spin density's absolute value adds up to 0.81 μB per formula unit, and the moments within atomic spheres, without their signs, to 0.13. Before it's relaxed, this state lies 1.2 meV per atom below the one without spin, and 1.0 on a finer k-mesh. Another pattern of the spins is too close in energy to rank, so the pattern is in doubt, and with it the bands near the Fermi level. DFT often gives a metal weak moments that the real one lacks, so this one's may not be real."], "on_the_method": {"known_error": "On compounds with a large volume per atom in our tests, it missed measured formation enthalpies by 0.06 eV per atom and volumes by 1.7% on average. Its competing phases and elements may have used any of our builds. Put on one zero, their energies agreed within 0.13 meV per atom in nine of ten, but about one magnetic run in fifty ended in another state."}}, "run_times": {"relaxation_and_ground_state": ["The learned potential PET-MAD, first guess at the structure, which DFT may not use (5 atoms): 12 s on 4 vCPUs (AMD EPYC).", "r²SCAN+rVV10 single point, 8 runs (5 atoms): from 4 s (242 k-points, light settings) to 19 s (578 k-points) on 4 vCPUs, summing to 79 s.", "r²SCAN+rVV10 single point, 4 runs (10 atoms, spin-polarised, light settings): from 7 s (128 k-points) to 16 s (121 k-points) on 16 vCPUs, summing to 40 s.", "r²SCAN+rVV10 relaxation (5 atoms, 256 k-points, 6 steps): 18 s on 4 vCPUs (Intel Xeon).", "r²SCAN+rVV10 single point (5 atoms, 128 k-points, spin-polarised, light settings): 1.8 min on 4 vCPUs (Intel Xeon).", "r²SCAN+rVV10 single point, 23 runs: from 7 s (5 atoms, 128 k-points, spin-polarised, light settings) to 2.5 min (5 atoms, 1,350 k-points, spin-polarised) on 4 vCPUs (Intel Xeon), summing to 16 min.", "r²SCAN+rVV10 relaxation (5 atoms, 256 k-points, spin-polarised, 7 steps): 1.7 min on 4 vCPUs (Intel Xeon).", "r²SCAN+rVV10 single point with band energies (5 atoms, 578 k-points, bands at 154 k-points, spin-polarised): 75 s on 4 vCPUs (Intel Xeon).", "r²SCAN+rVV10 single point with density of states (5 atoms, 100 k-points, 800-point k-mesh for the density of states, spin-polarised): 31 s on 4 vCPUs (Intel Xeon).", "r²SCAN+rVV10+SOC single point with density of states (5 atoms, 100 k-points, 800-point k-mesh for the density of states): 19 min on 4 vCPUs (Intel Xeon).", "Together these used 3.0 vCPU-hours."]}}